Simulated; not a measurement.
{"material": "amorphous SiO₂/largely crystalline HfO₂ with an oxide layer of 50% Mg and 50% U", "family": "dipole layers between amorphous silica and largely crystalline hafnia", "design": {"dopant": "U", "codopant": "Mg", "share": 50}, "added_cations_1e14_per_cm2": {"Mg": 3.63, "U": 3.63}, "method": "Learned potentials made this structure. NEP89 quenched the two films, and PET-MAD relaxed them, and then, with every mass set to 25 u, melted the middle of the stack at 5000 K, held it at 3200 K for 4.5 ps, cooled it to 1400 K in 9 ps and then to 100 K, and relaxed it. r²SCAN at 500 eV (PAW, Γ point, dipole correction) then relaxed it for up to 12 steps, towards 0.12 eV/Å. Atoms tagged 0 stayed where the potentials put them, and those tagged 2 moved as one body. The undoped stacks' and crystalline oxides' values were calculated beforehand in the DFT code, with the same PAW files. A threshold shift is the vacuum step of a blank, which is the same stack with a layer of HfO₂, less this stack's.", "check_against_measurements": "This method missed its check: for six elements, differences between mean shifts were 0.32 V off, where 0.25 was allowed and predicting no change gives 0.44. That supports a large change's direction, and not its size. The other quantities are unchecked. No measured shift was compared for U.", "limits": "There is no silicon channel, gate metal or fixed charge, and the layer was put at the interface by hand. The potentials have no explicit long-range electrostatics. PET-MAD's energies favour large dipoles more than r²SCAN's do, so it probably exaggerates differences between layers. The slab's free faces can set its gap. The melt's height is fixed by an assumed volume for each oxide, which the added thickness mostly repeats.", "note": "This is one small glass. Its step scatters from glass to glass by 0.6 to 1.2 V, depending on the layer, so only the mean of many is a prediction. A state's shares are as the DFT code divides it among the atoms, and another division would give other shares.", "zero_of_the_shifts": "The blank only adds HfO₂ to HfO₂, which should shift nothing, yet its vacuum step lies 0.26 ± 0.05 V from that of the stack with no layer, for an unknown cause. So the zero of these shifts is unsure by about that much, and those from the blank were mostly more negative than the measured ones.", "threshold_shift_of_all_cells_V": {"mean": -0.366, "standard_error": 0.068, "cells": 126, "mean_from_the_stack_with_no_layer": -0.092}, "r2SCAN": {"vacuum_step_hafnia_less_silica_eV": -1.556, "slab_gap_eV": 0.849, "highest_filled_state_shares": {"Si": 0.0, "O": 0.94, "Hf": 0.06, "Mg": 0.0, "U": 0.0}, "lowest_empty_state_shares": {"Si": 0.0, "O": 0.09, "Hf": 0.0, "Mg": 0.0, "U": 0.91}, "threshold_shift_V": -0.06, "largest_force_left_eV_per_angstrom": 0.053, "dopants": {"Mg": {"effective_coordination_number": 3.66, "oxygen_bond_angstrom": 1.982, "share_of_its_oxygens_on_Si": 0.67, "share_of_its_oxygens_on_Hf": 0.53}, "U": {"effective_coordination_number": 4.61, "oxygen_bond_angstrom": 2.022, "share_of_its_oxygens_on_Si": 0.24, "share_of_its_oxygens_on_Hf": 0.67}}, "Si_O_Si_bridges": 38, "oxygens_on_one_Si": 20, "O_O_bonds": 0}, "structure_from_the_learned_potentials": {"cell_angstrom": [10.5, 10.5, 29.0], "elements": "Si O Si O O O O O O Si O O O O Si Si O Si O Si O O O O Si O Si Si O O Si O O Si Si Si O O O Si O Si O O O Si Si Si Si O O O O O O O O O O O Si Si O O Si O O Si O O O O Hf O O O O O O O O O O O Hf Hf Hf O Hf O O O O O Hf Hf O O Hf O Hf O O O Hf O O O O Hf Hf O O Hf O O O O Hf Hf O O Hf Hf O O Hf O O Hf O O O Hf Hf O O O Hf O Hf O Hf O O O O Mg O Mg U O O Mg O O U U O Mg O O O O O O O U", "tags": "111010101100101011100001100001100000100110101101111001101110001000011100111121222112111212221112212122221211222122212111211211122111122112212222111111111111111111111111", "positions_angstrom": [[9.59, 2.688, 16.418], [4.459, 5.177, 13.63], [1.514, 7.658, 10.331], [9.895, 1.526, 6.09], [7.651, 10.241, 9.855], [2.95, 8.216, 5.368], [6.803, 6.109, 14.206], [3.954, 6.67, 8.793], [1.243, 10.391, 12.781], [0.788, 4.902, 19.019], [7.539, 0.433, 5.322], [5.524, 9.154, 5.293], [4.227, 0.53, 16.584], [8.316, 4.594, 7.734], [5.744, 0.789, 13.149], [4.426, 3.384, 8.616], [4.76, 3.04, 10.213], [7.204, 4.576, 8.899], [1.684, 2.899, 10.372], [0.412, 2.685, 6.633], [1.203, 8.597, 7.279], [1.874, 0.763, 8.257], [1.94, 2.366, 6.217], [7.13, 6.045, 9.569], [6.663, 7.19, 10.617], [10.326, 4.081, 6.068], [7.068, 9.426, 5.763], [8.041, 10.284, 8.363], [0.317, 2.795, 8.262], [5.64, 8.273, 9.885], [0.098, 0.799, 12.04], [9.375, 7.399, 7.314], [2.1, 6.208, 6.862], [9.219, 7.242, 5.696], [4.06, 9.236, 6.023], [2.875, 1.327, 7.068], [1.027, 7.562, 11.876], [3.12, 4.274, 8.288], [8.546, 5.795, 5.371], [0.938, 3.685, 11.649], [6.702, 9.924, 13.125], [1.636, 7.568, 6.09], [6.4, 1.37, 14.573], [5.764, 4.244, 8.263], [7.386, 3.436, 10.057], [6.18, 3.035, 11.082], [8.265, 1.59, 6.199], [4.225, 8.212, 9.068], [5.93, 5.531, 12.97], [6.106, 3.237, 17.918], [8.03, 7.692, 11.358], [0.289, 7.352, 5.163], [3.415, 0.221, 6.024], [6.325, 4.127, 12.297], [2.87, 8.566, 9.986], [9.588, 9.929, 8.027], [2.269, 0.397, 18.26], [6.321, 1.629, 11.851], [0.608, 2.297, 12.559], [7.849, 1.303, 7.777], [10.303, 8.498, 8.077], [2.657, 5.803, 8.337], [1.656, 6.183, 9.572], [7.112, 9.356, 7.395], [8.732, 4.411, 6.19], [4.313, 8.902, 7.574], [8.168, 8.371, 5.162], [1.028, 1.782, 9.325], [0.218, 0.829, 10.392], [0.145, 8.214, 9.622], [4.19, 2.051, 7.713], [7.878, 3.098, 5.697], [4.24, 9.827, 18.308], [0.961, 8.45, 19.515], [10.117, 6.617, 14.082], [7.661, 8.436, 19.612], [0.794, 4.247, 23.837], [0.83, 3.318, 19.465], [4.296, 4.247, 23.837], [0.795, 9.496, 23.838], [9.547, 1.838, 21.828], [4.268, 0.712, 19.998], [9.753, 9.226, 14.287], [7.796, 9.495, 23.837], [8.139, 0.09, 14.513], [7.867, 4.587, 18.566], [6.077, 7.254, 19.68], [4.297, 9.496, 23.837], [2.543, 7.299, 19.665], [6.046, 9.813, 22.018], [6.044, 1.84, 21.828], [9.547, 9.812, 22.017], [4.333, 8.441, 19.924], [0.642, 2.349, 16.565], [2.395, 1.39, 16.319], [2.545, 8.345, 23.408], [4.292, 7.055, 23.775], [1.527, 10.12, 15.764], [9.547, 3.096, 23.41], [0.8, 0.882, 20.248], [4.296, 5.68, 22.307], [7.798, 4.246, 23.838], [7.798, 7.054, 23.778], [4.297, 1.806, 23.785], [7.763, 9.784, 18.265], [2.546, 4.565, 22.019], [4.292, 5.883, 19.994], [3.071, 2.824, 17.815], [9.547, 4.56, 22.015], [6.046, 3.095, 23.411], [9.547, 8.345, 23.409], [4.117, 5.051, 16.344], [0.796, 7.054, 23.782], [4.298, 0.434, 22.312], [2.54, 7.091, 21.824], [2.843, 2.64, 14.759], [0.797, 1.805, 23.783], [4.912, 7.945, 15.272], [9.971, 5.969, 15.942], [0.931, 9.272, 17.756], [2.548, 1.843, 21.83], [8.884, 1.52, 15.569], [9.551, 1.713, 19.658], [2.546, 3.097, 23.412], [2.204, 5.472, 18.33], [9.923, 5.241, 18.174], [2.485, 1.897, 19.685], [6.047, 4.563, 22.02], [6.047, 7.089, 21.826], [6.129, 2.007, 19.713], [7.569, 5.762, 20.114], [8.11, 6.711, 16.614], [2.874, 8.387, 17.837], [7.797, 0.43, 22.31], [0.796, 5.682, 22.308], [7.835, 0.639, 20.093], [4.37, 3.271, 19.9], [7.796, 1.804, 23.78], [0.798, 0.433, 22.311], [1.263, 4.939, 15.661], [7.798, 5.68, 22.308], [9.549, 7.088, 21.826], [6.046, 8.346, 23.408], [2.547, 9.817, 22.021], [7.797, 3.175, 19.991], [0.927, 5.879, 20.277], [6.22, 0.608, 18.183], [2.523, 1.473, 13.128], [5.852, 8.493, 17.81], [7.892, 9.681, 11.56], [6.427, 7.364, 15.972], [9.112, 4.141, 15.87], [4.189, 0.661, 13.093], [5.854, 1.576, 16.442], [2.402, 7.298, 14.385], [0.339, 7.774, 16.467], [2.784, 4.835, 14.538], [4.258, 4.497, 18.251], [9.684, 10.468, 18.251], [9.764, 6.493, 12.017], [10.257, 4.698, 11.444], [6.116, 5.839, 18.043], [2.089, 4.334, 12.644], [7.622, 9.443, 16.124], [9.113, 0.438, 12.55], [8.941, 2.688, 17.936], [5.697, 6.594, 11.795], [0.969, 8.48, 14.227]]}, "structure_after_r2SCAN": {"cell_angstrom": [10.5, 10.5, 29.0], "elements": "Si O Si O O O O O O Si O O O O Si Si O Si O Si O O O O Si O Si Si O O Si O O Si Si Si O O O Si O Si O O O Si Si Si Si O O O O O O O O O O O Si Si O O Si O O Si O O O O Hf O O O O O O O O O O O Hf Hf Hf O Hf O O O O O Hf Hf O O Hf O Hf O O O Hf O O O O Hf Hf O O Hf O O O O Hf Hf O O Hf Hf O O Hf O O Hf O O O Hf Hf O O O Hf O Hf O Hf O O O O Mg O Mg U O O Mg O O U U O Mg O O O O O O O U", "tags": "111010101100101011100001100001100000100110101101111001101110001000011100111121222112111212221112212122221211222122212111211211122111122112212222111111111111111111111111", "positions_angstrom": [[9.492, 2.533, 16.106], [4.312, 5.031, 13.349], [1.521, 7.654, 10.282], [9.895, 1.526, 6.09], [7.62, 10.232, 9.837], [2.95, 8.216, 5.368], [6.688, 5.875, 14.089], [3.954, 6.67, 8.793], [1.105, 10.385, 12.604], [0.717, 4.741, 18.675], [7.539, 0.433, 5.322], [5.524, 9.154, 5.293], [4.126, 0.396, 16.262], [8.316, 4.594, 7.734], [5.617, 0.592, 12.953], [4.426, 3.384, 8.616], [4.721, 3.012, 10.199], [7.214, 4.508, 8.885], [1.678, 2.776, 10.39], [0.412, 2.685, 6.633], [1.203, 8.597, 7.279], [1.874, 0.763, 8.257], [1.94, 2.366, 6.217], [7.164, 5.974, 9.549], [6.629, 7.099, 10.561], [10.326, 4.081, 6.068], [7.068, 9.426, 5.763], [8.041, 10.284, 8.363], [0.317, 2.795, 8.262], [5.641, 8.231, 9.88], [-0.073, 0.786, 11.926], [9.375, 7.399, 7.314], [2.1, 6.208, 6.862], [9.219, 7.242, 5.696], [4.06, 9.236, 6.023], [2.875, 1.327, 7.068], [1.006, 7.518, 11.818], [3.12, 4.274, 8.288], [8.546, 5.795, 5.371], [0.764, 3.63, 11.518], [6.56, 9.721, 12.961], [1.636, 7.568, 6.09], [6.284, 1.193, 14.357], [5.764, 4.244, 8.263], [7.373, 3.323, 10.002], [6.162, 2.891, 11.0], [8.265, 1.59, 6.199], [4.226, 8.21, 9.054], [5.843, 5.337, 12.823], [6.008, 3.102, 17.595], [7.984, 7.597, 11.323], [0.289, 7.352, 5.163], [3.415, 0.221, 6.024], [6.32, 3.926, 12.258], [2.866, 8.569, 9.972], [9.588, 9.929, 8.027], [2.161, 0.265, 17.905], [6.223, 1.447, 11.689], [0.376, 2.296, 12.457], [7.849, 1.303, 7.777], [10.303, 8.498, 8.077], [2.657, 5.803, 8.337], [1.648, 6.174, 9.561], [7.112, 9.356, 7.395], [8.732, 4.411, 6.19], [4.313, 8.902, 7.574], [8.168, 8.371, 5.162], [0.986, 1.734, 9.283], [0.07, 0.824, 10.286], [0.129, 8.204, 9.624], [4.19, 2.051, 7.713], [7.878, 3.098, 5.697], [4.122, 9.686, 17.972], [0.861, 8.314, 19.215], [10.023, 6.476, 13.821], [7.551, 8.298, 19.306], [0.701, 4.085, 23.491], [0.762, 3.162, 19.115], [4.203, 4.085, 23.491], [0.702, 9.334, 23.492], [9.454, 1.676, 21.482], [4.17, 0.569, 19.636], [9.617, 9.042, 13.974], [7.702, 9.333, 23.491], [8.013, -0.094, 14.311], [7.777, 4.462, 18.225], [5.974, 7.124, 19.377], [4.204, 9.334, 23.492], [2.435, 7.166, 19.342], [5.953, 9.651, 21.672], [5.951, 1.678, 21.482], [9.454, 9.651, 21.671], [4.222, 8.299, 19.607], [0.542, 2.169, 16.206], [2.306, 1.246, 15.959], [2.452, 8.184, 23.062], [4.199, 6.894, 23.429], [1.441, 9.947, 15.461], [9.454, 2.934, 23.064], [0.711, 0.725, 19.901], [4.203, 5.519, 21.961], [7.705, 4.085, 23.492], [7.705, 6.892, 23.432], [4.204, 1.644, 23.439], [7.677, 9.651, 17.976], [2.452, 4.403, 21.673], [4.188, 5.724, 19.657], [2.987, 2.679, 17.474], [9.454, 4.398, 21.669], [5.953, 2.934, 23.065], [9.454, 8.183, 23.063], [4.048, 4.911, 16.024], [0.703, 6.892, 23.436], [4.204, 0.272, 21.966], [2.447, 6.93, 21.478], [2.737, 2.567, 14.426], [0.704, 1.643, 23.438], [4.87, 7.796, 14.999], [9.841, 5.816, 15.659], [0.813, 9.143, 17.467], [2.455, 1.681, 21.484], [8.722, 1.322, 15.388], [9.471, 1.578, 19.333], [2.453, 2.936, 23.066], [2.132, 5.311, 17.983], [9.853, 5.076, 17.84], [2.383, 1.731, 19.352], [5.954, 4.401, 21.674], [5.954, 6.927, 21.48], [6.064, 1.854, 19.39], [7.463, 5.625, 19.757], [8.009, 6.453, 16.442], [2.758, 8.246, 17.516], [7.704, 0.269, 21.964], [0.702, 5.521, 21.962], [7.742, 0.503, 19.753], [4.277, 3.131, 19.579], [7.703, 1.642, 23.434], [0.704, 0.271, 21.965], [1.168, 4.807, 15.479], [7.705, 5.518, 21.962], [9.456, 6.926, 21.48], [5.953, 8.184, 23.062], [2.454, 9.655, 21.675], [7.695, 3.046, 19.657], [0.846, 5.722, 19.925], [6.135, 0.468, 17.849], [2.456, 1.414, 12.743], [5.732, 8.353, 17.518], [7.825, 9.544, 11.47], [6.332, 7.174, 15.774], [9.047, 3.965, 15.494], [4.059, 0.475, 12.892], [5.726, 1.501, 16.177], [2.303, 7.151, 14.246], [0.196, 7.652, 16.173], [2.666, 4.766, 14.335], [4.163, 4.346, 17.96], [9.591, 10.337, 17.94], [9.664, 6.422, 11.781], [10.105, 4.628, 11.185], [5.96, 5.713, 17.712], [1.871, 4.368, 12.494], [7.573, 9.162, 15.877], [8.957, 0.391, 12.435], [8.875, 2.587, 17.631], [5.649, 6.422, 11.673], [0.863, 8.348, 13.992]]}, "run_times": ["melt and quench of 2 cells with the learned potential PET-MAD, 64 runs (168 atoms): 2,465 to 4,937 s each on 4 vCPUs (AMD EPYC, Intel Xeon).", "r²SCAN relaxation, 128 runs (168 atoms): 427 to 2,432 s each on 16 vCPUs (AMD EPYC, Intel Xeon).", "HSE06 single point, 4 runs (168 atoms): 837 to 1,033 s each on 16 vCPUs (AMD EPYC)."]}